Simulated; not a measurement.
{"formula": "V2(PO4)3", "space_group": "P2_1/c", "property": "band gap", "method": {"name": "HSE06, without phonons or spin–orbit coupling", "program": "dft", "known_error": "In our tests on seven magnetic oxides of Ti or V, HSE06's gap was 0.9 to 2.2 eV wider than the measured one."}, "notes": ["HSE06 can hold up moments and open a false gap in a compound that is really a metal, as many with one d electron or a mixed valence are.", "The remaining notes are on the crystal's structure and ground state.", "r²SCAN+U can choose the wrong magnetic order, or give one to a crystal that really has none.", "A U can give moments to a compound with one d electron that really has none, as it does the metal SrVO₃, and VO₂, whose ions really pair."], "caution": "The crystal's structure or ground state is in some doubt; see the notes after the results.", "structure": {"cell": {"a": 8.287, "b": 8.469, "c": 14.202, "beta": 125}, "sites": [["V", "4e", 0.1286, 0.0311, 0.379], ["V", "4e", 0.3704, 0.0296, 0.1162], ["P", "4e", 0.0298, 0.6174, 0.6414], ["P", "4e", 0.2501, 0.1189, 0.6438], ["P", "4e", 0.4618, 0.7486, 0.9926], ["O", "4e", 0.0198, 0.7151, 0.1804], ["O", "4e", 0.0977, 0.5059, 0.7447], ["O", "4e", 0.0959, 0.0824, 0.6691], ["O", "4e", 0.1768, 0.0684, 0.9552], ["O", "4e", 0.1611, 0.0757, 0.5188], ["O", "4e", 0.1786, 0.61, 0.6123], ["O", "4e", 0.2714, 0.6546, 0.9428], ["O", "4e", 0.2846, 0.2014, 0.1592], ["O", "4e", 0.361, 0.1377, 0.4339], ["O", "4e", 0.4364, 0.0252, 0.7237], ["O", "4e", 0.4728, 0.6307, 0.5764], ["O", "4e", 0.4598, 0.6796, 0.394]], "relaxed_in": "r²SCAN+U (U = 1 eV on V)", "starting_structure": "a calculated one from the Materials Project"}, "values": {"band_gap_eV": 1.99, "gap_type": "direct", "valence_top_at": "Γ", "conduction_bottom_at": "Γ", "least_direct_gap_eV": 1.99, "sizes_of_the_largest_moments_within_atomic_spheres_μB": {"V": 0.79}}, "ground_state": {"method": "r²SCAN+U", "program": "dft", "energy_above_hull_meV_per_atom": 27, "band_gap_eV": 0.67, "magnetic_order": "ferromagnetic", "kind_of_order_is_decided_in_this_method": false}, "notes_on_the_results": {"notes": ["Both edges belong to the majority spin.", "The remaining notes are on the crystal's structure and ground state.", "The magnetic order is undecided, since the lowest states are too close to rank with confidence.", "The gap depends on the order: in r²SCAN+U and on the same k-points, another state, with opposed spins and no net moment, has a gap that is 0.10 eV wider."]}, "run_times": {"this_property": ["HSE06 single point with band energies (68 atoms, 8 k-points, bands at 5 k-points, spin-polarised): 2.9 min on 32 vCPUs (AMD EPYC)."]}}